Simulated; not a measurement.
{"formula": "HfO2", "space_group": "P4_2/nmc", "property": "a dopant's or impurity's charge states, levels and formation energy", "of": {"defect": "Be on Hf's site"}, "series": ["Guests on Hf's site in HfO2 (P4_2/nmc)", "Be on Hf's site in different crystals"], "results": {"r²SCAN": {"method": {"name": "r²SCAN supercell at one k-point, searched from several starting structures in PBEsol, corrected for its size, and set against HSE06's band edges", "program": "VASP 6.6.1 for the supercells and the alignment of the band edges, and our DFT code for the host's permittivities, gap in HSE06 and competing phases, with our own scripts for the search, the relaxations and the size correction", "known_error": "As it's run here, against 16 measured levels of s and p elements on a site (12 in Si or Ge), this method was 0.09 eV off on average, or 7% of the gap (34% at worst), where guessing mid-gap is 31% off. That passed our mark. It gave no value for 2 more. The tests of the method as it's run here weren't blind: the calculation, and our rules for which values count, were refined after results on those cases had been seen, though nothing was fitted to them. Formation energies were checked only for 8 interstitial 3d metals in Si, and were 0.43 eV (16%) from measured ones on average, and mostly too low.", "formation_energies": "They are VASP's, and aren't shifted to our DFT code's, since no repeat in that code gave one. Only one of the host's elements is set by our DFT code's formation energy of the host. VASP's PAW files here are lighter, and on 247 binary compounds such files' formation energies differed from our DFT code's by 2% on average, but by up to 0.6 eV an ion in oxides."}, "values": {"stable_charges": null, "transition_levels": null, "formation_energy_with_fermi_level_at_valence_band_top_eV": null, "formation_energy_with_fermi_level_in_mid_gap_eV": null}}, "HSE06": {"method": {"name": "HSE06 supercell at one k-point, with the atoms relaxed from where r²SCAN left them after a search in PBEsol, and corrected for its size", "program": "Our DFT code, after the semilocal runs in VASP 6.6.1, with our own scripts for the search, the relaxations and the size correction", "known_error": "As it's run here, against 18 measured levels of s and p elements on a site (13 in Si or Ge), this method was 0.08 eV off on average, or 9% of the gap (36% at worst), and mostly too high, where guessing mid-gap is 32% off. That passed our mark. The tests of the method as it's run here weren't blind: the calculation, and our rules for which values count, were refined after results on those cases had been seen, though nothing was fitted to them."}, "values": {"stable_charges": null, "transition_levels": null}}, "DD-RSH-CAM": {"method": {"name": "DD-RSH-CAM supercell at one k-point, with the atoms relaxed from where r²SCAN left them after a search in PBEsol, and corrected for its size", "program": "Our DFT code, after the semilocal runs in VASP 6.6.1, with our own scripts for the search, the relaxations and the size correction", "known_error": "As it's run here, against 16 measured levels of s and p elements on a site (13 in Si or Ge), this method was 0.10 eV off on average, or 10% of the gap (42% at worst), and mostly too high, where guessing mid-gap is 31% off. That passed our mark. It gave no value for 2 more. The tests of the method as it's run here weren't blind: the calculation, and our rules for which values count, were refined after results on those cases had been seen, though nothing was fitted to them."}, "values": {"stable_charges": null, "transition_levels": null}}}, "explaining_quantities": {"about": "These are for the first supercell, and the charges that came out stable, except those whose energy is only an estimate. Each functional relaxes from the last one's structure, and stops once it's predicted to gain under 8 meV more (16 in r²SCAN, after its first step), so distances may be a few hundredths of an Å off its own minimum, or still the last one's. One k-point can split bonds that should be equal, by as much as 6% for a soft centre in a narrow gap, and so a splitting of that size doesn't show a real distortion. A guest's move off its site may be false too. Orbitals are Kohn–Sham ones at the supercell's one k-point, which misses the band edges, and count from that functional's own valence-band top with no correction for the cell's charge, so they aren't transition levels. The nearest atoms needn't all be bonded.", "host_band_edges_on_r²SCAN's_structure_with_the_mean_potentials_aligned": {"r²SCAN": {"valence_band_top_eV": 0.0, "conduction_band_bottom_eV": 5.25}, "HSE06": {"valence_band_top_eV": -0.68, "conduction_band_bottom_eV": 5.68}}, "r²SCAN": {"moments_and_shares": "within VASP's atomic spheres", "nearest_atoms_of_the_replaced_atom_Å": {"O": [2.05, 2.05, 2.05, 2.05, 2.39, 2.39, 2.39, 2.39]}, "by_charge": {"+2": {"is_settled": false, "nearest_atoms_Å": {"O": [1.7, 1.71, 1.75, 1.86, 1.94, 2.62, 2.68], "Hf": [2.96]}, "guest_off_its_site_Å": 0.88, "largest_move_of_a_host_atom_Å": 1.2, "the_cell's_moment_μB": 0, "highest_filled_orbital": {"eV": 0.13, "percent_on_the_guest": 0}, "lowest_empty_orbital": {"eV": 3.88, "percent_on_the_guest": 0}}, "+1": {"is_settled": false, "nearest_atoms_Å": {"O": [1.67, 1.74, 1.74, 1.79, 2.07, 2.51, 2.88, 2.92]}, "guest_off_its_site_Å": 0.66, "largest_move_of_a_host_atom_Å": 1.12, "the_cell's_moment_μB": 1, "moment_on_the_guest_μB": -0.01, "highest_filled_orbital": {"eV": 0.13, "percent_on_the_guest": 0}, "lowest_empty_orbital": {"eV": 1.86, "percent_on_the_guest": 0}}, "-2": {"is_settled": false, "nearest_atoms_Å": {"O": [1.63, 1.7, 1.7, 1.72, 2.97], "Hf": [2.81, 2.9, 3.01]}, "guest_off_its_site_Å": 0.95, "largest_move_of_a_host_atom_Å": 0.42, "the_cell's_moment_μB": 0, "highest_filled_orbital": {"eV": 0.01, "percent_on_the_guest": 0}, "lowest_empty_orbital": {"eV": 5.28, "percent_on_the_guest": 0}}}}, "HSE06": {"moments_and_shares": "Hirshfeld's and Voronoi's, in our DFT code", "nearest_atoms_of_the_replaced_atom_Å": {"O": [2.06, 2.06, 2.06, 2.07, 2.38, 2.38, 2.38, 2.38]}, "by_charge": {"+2": {"is_settled": false, "nearest_atoms_Å": {"O": [1.7, 1.71, 1.73, 1.87, 1.95, 2.62, 2.68], "Hf": [2.94]}, "guest_off_its_site_Å": 0.9, "largest_move_of_a_host_atom_Å": 1.21, "the_cell's_moment_μB": 0, "highest_filled_orbital": {"eV": 0.16, "percent_on_the_guest": 1}, "lowest_empty_orbital": {"eV": 5.79, "percent_on_the_guest": 0}}, "+1": {"is_settled": false, "nearest_atoms_Å": {"O": [1.67, 1.73, 1.74, 1.8, 2.05, 2.5, 2.89, 2.92]}, "guest_off_its_site_Å": 0.67, "largest_move_of_a_host_atom_Å": 1.11, "the_cell's_moment_μB": 1, "moment_on_the_guest_μB": 0.01, "highest_filled_orbital": {"eV": 0.13, "percent_on_the_guest": 1}, "lowest_empty_orbital": {"eV": 3.44, "percent_on_the_guest": 1}}, "-2": {"is_settled": false, "nearest_atoms_Å": {"O": [1.63, 1.7, 1.7, 1.7, 2.97], "Hf": [2.81, 2.9, 3.0]}, "guest_off_its_site_Å": 0.97, "largest_move_of_a_host_atom_Å": 0.41, "the_cell's_moment_μB": 0, "highest_filled_orbital": {"eV": -0.02, "percent_on_the_guest": 0}, "lowest_empty_orbital": {"eV": 6.43, "percent_on_the_guest": 0}}}}, "DD-RSH-CAM": {"moments_and_shares": "Hirshfeld's and Voronoi's, in our DFT code", "nearest_atoms_of_the_replaced_atom_Å": {"O": [2.06, 2.06, 2.06, 2.06, 2.38, 2.38, 2.38, 2.39]}, "by_charge": {"+2": {"is_settled": false, "nearest_atoms_Å": {"O": [1.69, 1.7, 1.72, 1.88, 1.95, 2.63, 2.68], "Hf": [2.93]}, "guest_off_its_site_Å": 0.9, "the_cell's_moment_μB": 0, "highest_filled_orbital": {"eV": 0.16, "percent_on_the_guest": 1}, "lowest_empty_orbital": {"eV": 7.06, "percent_on_the_guest": 0}}, "+1": {"is_settled": false, "nearest_atoms_Å": {"O": [1.66, 1.73, 1.74, 1.8, 2.05, 2.51, 2.91, 2.94]}, "guest_off_its_site_Å": 0.68, "largest_move_of_a_host_atom_Å": 1.14, "the_cell's_moment_μB": 1, "moment_on_the_guest_μB": 0.01, "highest_filled_orbital": {"eV": 0.11, "percent_on_the_guest": 1}, "lowest_empty_orbital": {"eV": 4.93, "percent_on_the_guest": 1}}, "-2": {"is_settled": false, "nearest_atoms_Å": {"O": [1.63, 1.7, 1.7, 1.7, 2.98], "Hf": [2.81, 2.89, 3.0]}, "guest_off_its_site_Å": 0.97, "largest_move_of_a_host_atom_Å": 0.44, "the_cell's_moment_μB": 0, "highest_filled_orbital": {"eV": -0.04, "percent_on_the_guest": 0}, "lowest_empty_orbital": {"eV": 7.44, "percent_on_the_guest": 0}}}}}, "structure": {"host": {"relaxed_in": "r²SCAN", "relaxed_by": "our DFT code", "origin_choice": 2, "cell": {"a": 3.576, "c": 5.202}, "sites": [["Hf", "2a", 0.75, 0.25, 0.75], ["O", "4d", 0.25, 0.25, 0.0538]], "starting_structure": "a calculated one from the Materials Project"}, "defect_in_r²SCAN": {"supercell_vectors_Å": [[3.576, 7.153, -5.202], [3.576, 7.153, 5.202], [7.153, -3.576, -5.202]], "the_16_nearest_atoms_from_the_guest_by_charge_Å": {"+2, not settled": [["O", 0.05, -1.08, 1.31], ["O", -1.5, 0.61, -0.57], ["O", 0.04, -1.25, -1.23], ["O", 1.61, 0.67, -0.65], ["O", 0.09, 1.34, 1.4], ["O", -1.06, 0.97, 2.19], ["O", 1.36, 1.02, 2.07], ["Hf", 0.15, -2.92, 0.47], ["Hf", -1.74, -0.92, -2.24], ["Hf", 1.83, -1.12, -2.13], ["O", 0.22, 2.86, -1.06], ["O", -1.7, -2.89, -0.52], ["Hf", -3.39, 0.73, 0.25], ["O", 1.99, -2.81, -0.57], ["Hf", -1.57, -1.16, 2.94], ["Hf", 3.43, 0.84, 0.27]], "+1, not settled": [["O", 0.01, -1.2, 1.16], ["O", -1.54, 0.39, -0.72], ["O", 1.53, 0.49, -0.68], ["O", -0.28, 1.32, 1.17], ["O", 0.06, -1.53, -1.39], ["O", -1.16, 0.83, 2.06], ["O", 2.0, 0.67, 1.96], ["O", 0.14, 2.66, -1.21], ["Hf", 0.12, -3.03, 0.3], ["Hf", -1.74, -1.21, -2.31], ["Hf", 1.83, -1.3, -2.26], ["Hf", 3.35, 0.62, 0.28], ["Hf", -3.43, 0.54, 0.16], ["Hf", -1.55, -1.37, 2.81], ["O", -3.1, -1.11, 1.31], ["O", -1.73, -3.06, -0.69]], "-2, not settled": [["O", -0.91, 0.17, -1.34], ["O", 0.6, 1.52, 0.49], ["O", 0.61, -1.53, 0.43], ["O", -1.27, -0.06, 1.15], ["Hf", -2.76, 0.01, -0.54], ["Hf", -1.12, 1.85, 1.94], ["O", 2.8, 0.0, 0.98], ["Hf", -0.99, -1.85, 2.16], ["O", 0.68, -2.01, -2.19], ["O", 0.97, 2.03, -2.18], ["O", -2.72, 1.87, 0.37], ["O", 2.83, -0.01, -1.9], ["Hf", 0.63, -3.37, -0.49], ["Hf", 0.8, 3.37, -0.52], ["O", -2.97, -1.86, 0.32], ["Hf", 2.37, 1.64, 2.1]]}}}, "notes": {"on all the methods": ["Charges from +2 to −2 were calculated, in a supercell of 60 atoms whose images lie 9.5 Å apart. There, at one mean-value k-point, away from Γ, VASP relaxed 27 defect structures with PBEsol, and then, with r²SCAN, the best at each charge that the defect held. A relaxation stops, often at its first step in the second functional, once it is predicted to gain under 4 meV more in the first or 8 meV in the second (16 after its first step), and that gain is counted. One that runs out of steps may have up to 50 meV left. The size correction (after Kumagai and Oba) uses a static permittivity of 17 to 175 by axis.", "At a charge of +2 and 0 at least one starting structure didn't settle, or moved atoms too far out for this cell, and is left out.", "This Be has no valence electron left to give once the defect's charge is −2, so at +2 the further holes are on the host's atoms.", "Only the nearest neighbours are listed, so longer bonds may be left out.", "Every value leaves out spin–orbit coupling, which in r²SCAN hardly changes the host's gap.", "The host was relaxed with its symmetry kept. On a coarser k-mesh that both codes took, VASP's gap with the supercell's PAW files differs from our DFT code's in HSE06 by −0.059 eV (−0.9%), and in DD-RSH-CAM by −0.156 eV (−2.1%). The conduction-band bottom is set by our DFT code's gap, so depths below it from VASP's cells would change by as much against VASP's own.", "DD-RSH-CAM's share of exact exchange comes from the electronic permittivity in r²SCAN, and wasn't made self-consistent. Fitted to the screening in the random-phase approximation on r²SCAN's bands, its inverse range is 1.53 Å⁻¹.", "The search can miss a lower structure. In the quickest 59 settled defects of a random sample, twelve further random starting structures at each charge that they held lowered the least energy at some Fermi level by over 0.1 eV in 8, in r²SCAN's first supercell, and by up to 1.3 eV (26% of that gap). This record's search had no such random structures.", "To scale any error here, 0.1 eV is 1.6% of this crystal's gap in HSE06. The tests and other runs of ours that the methods' notes cite mostly used earlier builds of the programs."], "on r²SCAN": ["The band edges are HSE06's, by our DFT code, 6.4 eV apart, with the top placed by VASP. Aligned by the mean electrostatic potential, HSE06's valence-band top lies 0.68 eV below r²SCAN's, and its conduction-band bottom 0.43 eV above r²SCAN's, whose gap is 5.25 eV with the supercell's settings. Unless it is said below, a deep level stays put while those edges move, so its depth changes by that edge's shift.", "The defect's levels aren't settled, since at a charge of +2 a rearrangement reached the far half of the cell. Started from the same rearrangement, the perfect supercell gains nothing that matters in PBEsol, so the rearrangement is the defect's own, and reaches too far for this cell.", "The study goes on without counting those runs of the defect, so none of the numbers below is settled. It takes more than one electron at once (negative U), and there the charge 0 lies 0.13 eV higher and −1 lies 0.51 eV higher.", "At a charge of −2, it has 4 O at 1.63 to 1.72 Å, where Hf had 8 O at 2.06 to 2.39 Å (of which 4 O are now 2.97 to 3.41 Å away), and lies 1.0 Å off the site. At a charge of +1, with one unpaired electron and 84% of the atoms' spin on two O, it has 6 O at 1.67 to 2.51 Å, where Hf had 8 O at 2.06 to 2.39 Å (of which 2 O are now 2.88 to 2.92 Å away), and lies 0.7 Å off the site, and one O atom has moved 1.1 Å towards the defect's site, and two O have formed a bond of 1.34 Å. At a charge of +2, it has 5 O at 1.70 to 1.94 Å, where Hf had 8 O at 2.06 to 2.39 Å (of which 3 O are now 2.62 to 3.06 Å away), and lies 0.9 Å off the site, and one O atom has moved 1.2 Å towards the defect's site, and two O have formed a bond of 1.44 Å.", "Where the energy is below zero, the defect would form until it had moved the Fermi level.", "At a charge of +1 the defect can capture an electron from the conduction-band bottom, which frees 4.88 eV. Its luminescence isn't settled, since its levels aren't, so these numbers are only for information. The atoms then move, by 11.4 amu^½ Å in mass-weighted distance, and give 2.15 eV to phonons, so the emission peaks at 2.73 eV. Of that relaxation, 0.45 eV is the correction for the cell's size, mostly for the ions' polarisation beyond it. The motion and its forces are only those within the cell. By the forces that set off that motion, the phonons' mean energy is 70 meV, and so the Huang–Rhys factor is 31. That makes the band 0.92 eV wide at half its height in the cold, and 0.98 eV at 300 K. The two states' parabolas cross 0.87 eV up, which is the classical barrier to capture without light. Any error in HSE06's gap passes into these energies. This capture is at the level (+1/0), 1.48 eV above the valence-band top and 4.88 eV below the conduction-band bottom. That isn't among the levels above, since the state at a charge of 0 misses being stable by 0.13 eV where it comes nearest. In that state, it has 6 O at 1.66 to 2.55 Å, where Hf had 8 O at 2.06 to 2.39 Å (of which 2 O are now 2.73 to 2.80 Å away), and lies 0.5 Å off the site, and one O atom has moved 1.2 Å off its site, and two O have formed a bond of 1.49 Å.", "These further numbers aren't settled. Another state at a charge of +2 isn't counted, since a rearrangement reached the far half of the cell. If it is counted, then by r²SCAN's own states, at +2, +1, 0, −1 and −2, (+2/−2) lies 1.54 eV above the valence-band top.", "The chemical potentials rest on energies at 0 K in r²SCAN, by our DFT code, of the elements, the host and any competing phases, each relaxed within its symmetry and searched for lower magnetic states in small cells. Those phases were picked from lists of known and predicted crystals by earlier calculations and learned potentials' estimates, so one may have been missed. Unmeasured cells that seem to be only the host with a little of the guest weren't counted."], "on HSE06": ["The defect's levels aren't settled, since at a charge of +2 a rearrangement reached the far half of the cell. Started from the same rearrangement, the perfect supercell gains nothing that matters in PBEsol, so the rearrangement is the defect's own, and reaches too far for this cell. The study goes on without counting those runs of the defect, so none of the numbers below is settled.", "Our DFT code then relaxed the perfect cell and six of the defect's structures in HSE06, on the same lattice. The perfect cell's atoms moved by up to 0.02 Å, which gained 0.04 eV, and the defect's structures were given the same moves beforehand. The valence-band top and the gap of 6.33 eV are HSE06's by our DFT code for the crystal's own cell, whose atoms were relaxed likewise, but on a k-mesh and with its symmetry kept. That narrowed the gap by 0.03 eV.", "At each structure's end our DFT code searched for a lower electronic state, with the net spin free. The atoms were held in that search, so it can miss a state that is lower only once they have moved. For the states that count it found none more than 0.03 eV lower.", "As the Fermi level rises through the gap, the defect's charge goes from +2 to +1, then −2. (+2/+1) lies 1.40 eV above the valence-band top and 4.94 eV below the conduction-band bottom. (+1/−2) lies 1.53 eV above the valence-band top and 4.80 eV below the conduction-band bottom. It takes more than one electron at once (negative U), and there the charge 0 lies 0.15 eV higher and −1 lies 0.77 eV higher.", "At a charge of −2, it has 4 O at 1.63 to 1.70 Å, where Hf had 8 O at 2.07 to 2.38 Å (of which 4 O are now 2.97 to 3.43 Å away), and lies 1.0 Å off the site. At a charge of +1, with one unpaired electron and 88% of the atoms' spin on two O, it has 6 O at 1.67 to 2.50 Å, where Hf had 8 O at 2.07 to 2.38 Å (of which 2 O are now 2.89 to 2.92 Å away), and lies 0.7 Å off the site, and one O atom has moved 1.1 Å towards the defect's site, and two O have formed a bond of 1.31 Å. At a charge of +2, it has 5 O at 1.70 to 1.95 Å, where Hf had 8 O at 2.07 to 2.38 Å (of which 3 O are now 2.62 to 3.05 Å away), and lies 0.9 Å off the site, and one O atom has moved 1.2 Å towards the defect's site, and two O have formed a bond of 1.40 Å.", "The defect's own relaxation in HSE06 gained 0.09 eV at +2, 0.06 eV at +1, 0.05 eV at 0, 0.04 eV at −1 and 0.02 eV at −2.", "At a charge of +1 the defect can capture an electron from the conduction-band bottom, which frees 4.66 eV. Its luminescence isn't settled, since its levels aren't, so these numbers are only for information. The atoms then move, by 11.3 amu^½ Å in mass-weighted distance, and give 2.21 eV to phonons, so the emission peaks at 2.44 eV. Of that relaxation, 0.47 eV is the correction for the cell's size, mostly for the ions' polarisation beyond it. The motion and its forces are only those within the cell. By the forces that set off that motion, the phonons' mean energy is 79 meV, and so the Huang–Rhys factor is 28. That makes the band 0.98 eV wide at half its height in the cold, and 1.03 eV at 300 K. The two states' parabolas cross 0.68 eV up, which is the classical barrier to capture without light. Any error in HSE06's gap passes into these energies. This capture is at the level (+1/0), 1.68 eV above the valence-band top and 4.66 eV below the conduction-band bottom. That isn't among the levels above, since the state at a charge of 0 misses being stable by 0.15 eV where it comes nearest. In that state, it has 6 O at 1.66 to 2.53 Å, where Hf had 8 O at 2.07 to 2.38 Å (of which 2 O are now 2.72 to 2.79 Å away), and lies 0.5 Å off the site, and one O atom has moved 1.2 Å off its site, and two O have formed a bond of 1.45 Å.", "These further numbers aren't settled. Another state at a charge of +2 isn't counted, since a rearrangement reached the far half of the cell before the hybrid's own relaxation. If it is counted, then by HSE06's own states, at +2, +1, 0, −1 and −2, (+2/−2) lies 1.72 eV above the valence-band top."], "on DD-RSH-CAM": ["The defect's levels aren't settled, since at a charge of +2 a rearrangement reached the far half of the cell. Started from the same rearrangement, the perfect supercell gains nothing that matters in PBEsol, so the rearrangement is the defect's own, and reaches too far for this cell. The study goes on without counting those runs of the defect, so none of the numbers below is settled.", "Our DFT code then relaxed the perfect cell and six of the defect's structures in DD-RSH-CAM, on the same lattice. The perfect cell's atoms moved by up to 0.02 Å, which gained 0.02 eV, and the defect's structures were given the same moves beforehand. The valence-band top and the gap of 7.35 eV are DD-RSH-CAM's by our DFT code for the crystal's own cell, whose atoms were relaxed likewise, but on a k-mesh and with its symmetry kept. That narrowed the gap by 0.01 eV. DD-RSH-CAM's share of exact exchange falls from 100% at short range to 21% at long range, which is the inverse of the crystal's electronic permittivity, and is half way between at 0.3 Å. Where a band edge is made of d levels whose shell isn't full, DD-RSH-CAM's gap can be far too wide: by 1 to 3 eV in the monoxides from MnO to NiO (Liu et al., 2020, J. Phys.: Condens. Matter 32, 015502). In our tests it is 0.7 eV too wide in TiO₂, whose shell is empty, and in LiCoO₂, whose cobalt has no moment, it is 6.5 eV where HSE06 gives 4.2.", "At each structure's end our DFT code searched for a lower electronic state, with the net spin free. The atoms were held in that search, so it can miss a state that is lower only once they have moved. For the states that count it found none more than 0.03 eV lower.", "It takes more than one electron at once (negative U), and there the charge 0 lies 0.23 eV higher and −1 lies 0.86 eV higher.", "That puts (+2/+1) 5.14 eV and (+1/−2) 5.01 eV below HSE06's conduction-band bottom.", "At a charge of −2, it has 4 O at 1.63 to 1.70 Å, where Hf had 8 O at 2.07 to 2.38 Å (of which 4 O are now 2.98 to 3.45 Å away), and lies 1.0 Å off the site. At a charge of +1, with one unpaired electron and 92% of the atoms' spin on two O, it has 6 O at 1.66 to 2.51 Å, where Hf had 8 O at 2.07 to 2.38 Å (of which 2 O are now 2.91 to 2.94 Å away), and lies 0.7 Å off the site, and one O atom has moved 1.1 Å towards the defect's site, and two O have formed a bond of 1.30 Å. At a charge of +2, it has 5 O at 1.69 to 1.95 Å, where Hf had 8 O at 2.07 to 2.38 Å (of which 3 O are now 2.63 to 3.08 Å away), and lies 0.9 Å off the site, and one O atom has moved 1.2 Å towards the defect's site, and two O have formed a bond of 1.39 Å.", "The defect's own relaxation in DD-RSH-CAM gained 0.14 eV at +2, 0.08 eV at +1, 0.07 eV at 0, 0.06 eV at −1 and 0.02 eV at −2.", "At a charge of +1 the defect can capture an electron from the conduction-band bottom, which frees 4.93 eV. Its luminescence isn't settled, since its levels aren't, so these numbers are only for information. The atoms then move, by 11.4 amu^½ Å in mass-weighted distance, and give 2.31 eV to phonons, so the emission peaks at 2.62 eV. Of that relaxation, 0.48 eV is the correction for the cell's size, mostly for the ions' polarisation beyond it. The motion and its forces are only those within the cell. By the forces that set off that motion, the phonons' mean energy is 82 meV, and so the Huang–Rhys factor is 28. That makes the band 1.02 eV wide at half its height in the cold, and 1.07 eV at 300 K. The two states' parabolas cross 0.74 eV up, which is the classical barrier to capture without light. Any error in DD-RSH-CAM's gap passes into these energies. This capture is at the level (+1/0), 2.42 eV above the valence-band top and 4.93 eV below the conduction-band bottom. That isn't among the levels above, since the state at a charge of 0 misses being stable by 0.23 eV where it comes nearest. In that state, it has 6 O at 1.65 to 2.55 Å, where Hf had 8 O at 2.07 to 2.38 Å (of which 2 O are now 2.74 to 2.82 Å away), and lies 0.5 Å off the site, and one O atom has moved 1.3 Å off its site, and two O have formed a bond of 1.43 Å.", "These further numbers aren't settled. Another state at a charge of +2 isn't counted, since a rearrangement reached the far half of the cell before the hybrid's own relaxation. If it is counted, then by DD-RSH-CAM's own states, at +2, +1, 0, −1 and −2, (+2/−2) lies 2.39 eV above the valence-band top."]}, "run_times": ["HSE06 single point, with a search for lower states, in our DFT code, 2 runs (60 atoms): 285 to 511 s each on 8 vCPUs (AMD EPYC, Intel Xeon).", "HSE06 relaxation, with a search for lower states, in our DFT code, 8 runs (60 atoms): 189 to 866 s each on 8 vCPUs (AMD EPYC, Intel Xeon).", "HSE06 band edges of the host in our DFT code (6 atoms): 10 s on 16 vCPUs (AMD EPYC).", "HSE06 relaxation of the host's own cell in our DFT code (6 atoms): 26 s on 8 vCPUs (Intel Xeon).", "HSE06 band edges of the host in our DFT code (6 atoms): 33 s on 8 vCPUs (Intel Xeon).", "DD-RSH-CAM single point, with a search for lower states, in our DFT code, 2 runs (60 atoms): 175 to 470 s each on 8 vCPUs (AMD EPYC).", "DD-RSH-CAM relaxation, with a search for lower states, in our DFT code, 8 runs (60 atoms): 292 to 2,807 s each on 8 vCPUs (AMD EPYC, Intel Xeon).", "DD-RSH-CAM band edges of the host in our DFT code (6 atoms): 11 s on 16 vCPUs (AMD EPYC).", "DD-RSH-CAM relaxation of the host's own cell in our DFT code (6 atoms): 35 s on 8 vCPUs (AMD EPYC).", "DD-RSH-CAM band edges of the host in our DFT code (6 atoms): 24 s on 8 vCPUs (AMD EPYC)."]}